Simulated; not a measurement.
{"reaction": "AlMe3 + H2O → AlMe2(OH) + CH4", "what": "Exchange of Me in trimethylaluminium (TMA) with H2O, in the gas", "ligands": {"Me": "methyl", "OH": "hydroxo"}, "about": "Each species is calculated as one uncharged molecule in vacuum, in its lowest form found, whatever its form in a real solid, liquid or vapour. Molecules are chosen to fill series, and some have never been made.", "series": ["Exchange of Me in MMe3 with H2O, in the gas", "Exchange of X in AlMe2X with H2O, in the gas", "Exchange of X in AlX3 with H2O, in the gas", "Exchange of Me in AlMe2Z with H2O, in the gas", "Exchange of Me in AlMe3 with a co-reactant, in the gas"], "method": {"program": "The DFT code, in Gaussian basis sets, with all electrons and scalar relativity (X2C).", "structures": "Shapes, conformers and spins were searched with the learned potential OrbMol-v2. The lowest few of each spin were then relaxed in PBE0-D3(BJ), which also gave the harmonic vibrations. That used x2c-TZVPPall on C and H, and the energies' basis on other atoms.", "energies": "Single points on those structures, each with a search for lower electronic states, in x2c-TZVPPall (quadruple zeta from K on) with added diffuse functions, and with no counterpoise correction. Open shells are unrestricted, and so is a singlet where that lowers it. Each species has the spin that is lowest in ωB97M-V, which is the main method. ωB97M(2) is a double hybrid.", "CCSD(T)": "On restricted Hartree–Fock orbitals, in x2c-TZVPPall, plus MP2's change on going to x2c-QZVPPall with added diffuse functions. Hf to Hg instead have cc-pwCVTZ-PP and cc-pwCVQZ-PP, with core potentials. The valence is correlated, with any shells just under it, and the rest is frozen. It isn't extrapolated to a complete basis.", "thermal_terms": "An ideal gas at 1 bar, of rigid rotors with PBE0-D3(BJ)'s unscaled harmonic vibrations. The entropy of modes under about 100 cm⁻¹ is damped by Grimme's formula. Only one conformer counts, so entropies and free energies of floppy molecules are rough. All the methods share these terms, and the spin–orbit shift.", "charges_and_bond_orders": "Intrinsic charges and spin populations come from the DFT code's own form of intrinsic atomic orbitals, and bond orders are Wiberg–Mayer indices in similar orbitals.", "spin_orbit_coupling": "Only degenerate radicals' first-order lowering is counted, from their PBE0 orbitals, or for a free atom from the DFT code's built-in PBE atom."}, "check_against_measurements": "This reaction counts as unchecked, as the check had too few cases like it. On 30 measured exchange enthalpies (nearly all the mean, per ligand, of replacing all of a centre's halides, methyls or hydrides with HF or water), ωB97M-V is off by a mean of 5 kJ/mol (11%), and passes the marks that were set beforehand.", "check_of_the_search": "Of 139 random reactions that were searched again, with 2.5 times the effort and other random starts, 0 of 263 species and 2 of 32 saddles came out over 4 kJ/mol lower. The largest fall in a barrier was 41 kJ/mol (13%). The reaction enthalpies moved by a mean of 0.1 kJ/mol (0.04%). That leaves out 1 whose repeat hadn't ended.", "products_less_reactants": {"enthalpy_at_298_K_kJ_per_mol": {"ωB97M-V": -143.8, "PBE0-D3(BJ)": -137.7, "r²SCAN-D4": -148.4, "ωB97M(2)": -145.6, "CCSD(T)": -146.8}, "agreement": "The 5 values agree on its sign. They span 11 kJ/mol, or 7% of ωB97M-V's.", "its_parts_kJ_per_mol": {"ωB97M-V electronic energy": -146.9, "spin–orbit shift": 0.0, "PBE0-D3(BJ) zero-point energy": 5.5, "heating to 298 K": -2.4}, "PBE0-D3(BJ)_entropy_at_298_K_J_per_mol_K": -7, "ωB97M-V_Gibbs_energy_at_1_bar_kJ_per_mol": {"298 K": -142, "500 K": -141, "700 K": -140}, "D3(BJ)_dispersion's_part_of_PBE0's_value_kJ_per_mol": 2.0}, "barrier": {"path": "One step, in the reactant's spin, in which one molecule of the co-reactant binds to the centre, and passes a hydrogen to the leaving ligand's donor atom. No other mechanism was searched, and one may be faster. Any complex of the two reactants isn't calculated here. Where a Lewis acid meets a base such as NH3 or H2O, the barrier from their complex can be higher by 100 kJ/mol or more.", "search": "It's the lowest found in 16 tries with the learned potential OrbMol-v2, refined in PBE0-D3(BJ). Only the potential's own saddle, which lies close by, was followed downhill to both sides.", "check_against_measurements": "This kind of step is unchecked, as the check had no such case. A check on 9 measured activation energies (of β-hydride elimination from alkyls of B, Al and Ga, and of the decay of SiH4, Si2H6 and GeH4) missed its marks, as only 5 gave a saddle in PBE0. With ωB97M-V added for such saddles, 9 of the same cases give one, and ωB97M-V is off by a mean of 10 kJ/mol (6.3%), and most on Si2H6, whose saddle lies under its products. Its changes between like molecules are 83% off, and too few are clear for a verdict.", "notes": ["The saddle lies below the separate reactants, which first bind to each other."], "from_the_separate_reactants_to_the_saddle_without_tunnelling": {"enthalpy_at_298_K_kJ_per_mol": {"ωB97M-V": -12.0, "PBE0-D3(BJ)": -21.2, "r²SCAN-D4": -31.8, "ωB97M(2)": -8.0, "CCSD(T)": -8.8}, "agreement": "The 5 values agree on its sign. They span 24 kJ/mol, or 198% of ωB97M-V's.", "its_parts_kJ_per_mol": {"ωB97M-V electronic energy": -6.8, "spin–orbit shift": 0.0, "PBE0-D3(BJ) zero-point energy": 1.6, "heating to 298 K": -6.8}, "PBE0-D3(BJ)_entropy_at_298_K_J_per_mol_K": -150, "ωB97M-V_Gibbs_energy_at_1_bar_kJ_per_mol": {"298 K": 33, "500 K": 62, "700 K": 91}, "D3(BJ)_dispersion's_part_of_PBE0's_value_kJ_per_mol": -7.5}, "saddle_in_PBE0-D3(BJ)": {"imaginary_wavenumber_cm⁻¹": 1176, "breaking": [{"bond": "O–H", "length_Å": 1.18, "order": 0.44}, {"bond": "Al–C", "length_Å": 2.134, "order": 0.41}], "forming": [{"bond": "C–H", "length_Å": 1.489, "order": 0.33}, {"bond": "Al–O", "length_Å": 1.896, "order": 0.41}], "moving_hydrogen's_intrinsic_charge_e": 0.34, "centre's_intrinsic_charge_e": 1.23, "atoms_Å": "Al 0.000 0.000 0.000; C -1.726 -0.746 0.543; H -1.605 -1.515 1.312; H -2.233 -1.228 -0.299; H -2.410 0.006 0.947; C 0.716 1.392 1.451; H 0.082 2.055 2.045; H 1.711 1.832 1.365; H 0.847 0.499 2.081; C 1.466 -1.077 -0.702; H 1.813 -1.816 0.028; H 1.157 -1.635 -1.591; H 2.328 -0.467 -0.984; O -0.230 1.612 -0.972; H 0.164 1.792 0.126; H -1.117 1.954 -1.096"}}, "rates": {"method": "Transition-state theory for this one path, with no tunnelling or recrossing, for a free precursor molecule in 100 Pa of the co-reactant. It's capped where the step or its reverse would outrun the collisions of hard spheres 5 Å across. Where the two bind by over about 90 kJ/mol, most of the precursor can be held as their complex, and reacts more slowly than this. It's the forward rate alone, in the high-pressure limit, so a small molecule at a reactor's pressure can be far slower, and a surface far faster. The rates aren't checked against measurements, and an error of 10 kJ/mol changes one 8-fold at 300 °C. The methods share their entropies, whose error can be tenfold too, and isn't in the spread.", "200 °C": {"log10_of_the_rate_per_s": {"ωB97M-V": 3.6, "PBE0-D3(BJ)": 4.6, "r²SCAN-D4": 5.7, "ωB97M(2)": 3.1, "CCSD(T)": 3.2}, "spread_across_methods_in_powers_of_ten": 2.6, "in_ωB97M-V": {"set_by": "the saddle", "ΔH_kJ_per_mol": -12, "log10_of_the_prefactor_of_exp(−ΔH/RT)_per_s": 2.2}}, "300 °C": {"log10_of_the_rate_per_s": {"ωB97M-V": 3.4, "PBE0-D3(BJ)": 4.3, "r²SCAN-D4": 5.2, "ωB97M(2)": 3.1, "CCSD(T)": 3.1}, "spread_across_methods_in_powers_of_ten": 2.2, "in_ωB97M-V": {"set_by": "the saddle", "ΔH_kJ_per_mol": -12, "log10_of_the_prefactor_of_exp(−ΔH/RT)_per_s": 2.4}}, "400 °C": {"log10_of_the_rate_per_s": {"ωB97M-V": 3.4, "PBE0-D3(BJ)": 4.1, "r²SCAN-D4": 4.9, "ωB97M(2)": 3.1, "CCSD(T)": 3.1}, "spread_across_methods_in_powers_of_ten": 1.8, "in_ωB97M-V": {"set_by": "the saddle", "ΔH_kJ_per_mol": -11, "log10_of_the_prefactor_of_exp(−ΔH/RT)_per_s": 2.5}}}, "species": [{"species": "AlMe3", "name": "trimethylaluminium (TMA)", "formula": "C3H9Al", "spin": "singlet", "starts_relaxed": {"by the learned potential": 16, "by DFT, until clearly higher": 1}, "in_PBE0-D3(BJ)": {"bonds_to_the_centre": [{"ligand": "Me", "count": 3, "distances_Å": {"Al–C": 1.957}, "bond_order": 0.82, "relaxed_force_constant_N_per_m": 226, "ligand's_intrinsic_charge_e": -0.39}], "angles_degrees": {"C–Al–C": [119, 120, 121]}, "centre's_charge_e": {"intrinsic": 1.19, "Bader": 2.3}, "dipole_moment_D": 0.01, "highest_filled_level_eV": -7.54, "orbital_gap_eV": 7.11, "zero_point_energy_kJ_per_mol": 277.2, "entropy_at_298_K_J_per_mol_K": 356, "strongest_harmonic_infrared_bands_[cm⁻¹,km/mol]": [[710, 88], [755, 318], [1215, 91], [3097, 34], [3124, 45]], "atoms_Å": "Al 0.000 0.000 0.000; C -1.890 -0.506 -0.038; H -2.042 -1.444 0.507; H -2.235 -0.693 -1.060; H -2.550 0.240 0.410; C 0.627 1.535 1.042; H -0.177 2.063 1.559; H 1.144 2.259 0.404; H 1.358 1.224 1.796; C 1.309 -1.064 -0.994; H 1.976 -1.596 -0.306; H 0.851 -1.812 -1.645; H 1.955 -0.432 -1.612"}}, {"species": "H2O", "name": "water", "formula": "H2O", "smiles": "O", "spin": "singlet"}, {"species": "AlMe2(OH)", "name": "hydroxodimethylaluminium", "formula": "C2H7AlO", "spin": "singlet", "starts_relaxed": {"by the learned potential": 24, "by DFT, until clearly higher": 1}, "in_PBE0-D3(BJ)": {"bonds_to_the_centre": [{"ligand": "Me", "count": 2, "distances_Å": {"Al–C": 1.945}, "bond_order": 0.82, "relaxed_force_constant_N_per_m": 237, "ligand's_intrinsic_charge_e": -0.39}, {"ligand": "OH", "count": 1, "distances_Å": {"Al–O": 1.705}, "bond_order": 0.83, "relaxed_force_constant_N_per_m": 384, "ligand's_intrinsic_charge_e": -0.51}], "angles_degrees": {"C–Al–C": [125], "C–Al–O": [115, 120]}, "centre's_charge_e": {"intrinsic": 1.29, "Bader": 2.36}, "dipole_moment_D": 1.3, "highest_filled_level_eV": -7.65, "orbital_gap_eV": 7.13, "zero_point_energy_kJ_per_mol": 221.9, "entropy_at_298_K_J_per_mol_K": 351, "strongest_harmonic_infrared_bands_[cm⁻¹,km/mol]": [[384, 100], [595, 86], [690, 71], [736, 205], [862, 154]], "atoms_Å": "Al 0.000 0.000 0.000; C 0.420 -0.835 -1.705; H -0.426 -1.391 -2.116; H 1.241 -1.550 -1.586; H 0.743 -0.100 -2.446; C -1.256 -0.716 1.313; H -1.785 0.070 1.856; H -2.001 -1.369 0.853; H -0.727 -1.316 2.061; O 0.852 1.438 0.336; H 0.747 1.933 1.144"}}, {"species": "CH4", "name": "methane", "formula": "CH4", "smiles": "C", "spin": "singlet"}], "run_times": ["search over shapes, conformers and spins, with the learned potential OrbMol-v2, 4 runs (3 to 13 atoms): 13 to 36 s each on 4 vCPUs (AMD EPYC).", "PBE0-D3(BJ) relaxations and vibrations, in the DFT code, 4 runs (3 to 13 atoms): 7 to 28 s each on 4 vCPUs (AMD EPYC).", "single points in four functionals, with PBE0's charges and bond orders, in the DFT code, 5 runs (3 to 16 atoms): 13 to 66 s each on 4 vCPUs (AMD EPYC).", "CCSD(T) in a triple-zeta basis, and MP2 in a quadruple-zeta one, in the DFT code, 2 runs (13 to 16 atoms): 12 to 32 s each on 16 vCPUs (AMD EPYC).", "CCSD(T) in a triple-zeta basis, and MP2 in a quadruple-zeta one, in the DFT code, 2 runs (3 to 5 atoms): 3 to 5 s each on 4 vCPUs (AMD EPYC).", "CCSD(T) in a triple-zeta basis, and MP2 in a quadruple-zeta one, in the DFT code (11 atoms): 14 s on 8 vCPUs (AMD EPYC).", "search for the saddle point, with the learned potential OrbMol-v2 (16 atoms): 196 s on 4 vCPUs (AMD EPYC).", "PBE0-D3(BJ) saddle search and vibrations, in the DFT code (16 atoms): 33 s on 4 vCPUs (AMD EPYC)."]}